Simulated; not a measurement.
{"formula": "Sc2Ru5InSi2", "space_group": "P4/mbm", "property": "Bader charges", "method": {"name": "r²SCAN, with Bader's analysis of the density", "program": "our DFT code", "known_error": "In our tests on over 100 crystals, our DFT code's and VASP's mean charges of an element differed by 0.01 e in the median, and by about 0.3 e at most, in perchlorates, where our DFT code's match a calculation with all the electrons."}, "notes": ["A Bader charge is not an oxidation state: in a salt it's usually smaller, and in an alloy it also counts how the atoms share the space.", "Our own script averages the atoms' charges, and gives any maximum of the density on a bond between two like atoms of a non-metal or metalloid to those atoms.", "Electrons between the atoms, as in an electride, count as an atom's unless the density has a maximum there."], "values": {"mean_charges_e": {"Sc": 1.65, "Ru": -1.04, "In": 0.36, "Si": 0.77}, "mean_basin_volumes_Å3": {"Sc": 10.6, "Ru": 19.7, "In": 15.9, "Si": 9.8}}, "structure": {"cell": {"a": 9.806, "c": 3.226}, "sites": [["Sc", "4g", 0.1727, 0.6727, 0], ["Ru", "2c", 0, 0.5, 0.5], ["Ru", "8j", 0.0711, 0.212, 0.5], ["In", "2a", 0, 0, 0], ["Si", "4g", 0.3731, 0.8731, 0]], "relaxed_in": "r²SCAN", "starting_structure": "a calculated one from the Alexandria database"}, "ground_state": {"method": "r²SCAN", "program": "our DFT code", "energy_above_hull_meV_per_atom": 5, "magnetic_order": "none"}, "run_times": {"this_property": ["Our DFT code, r²SCAN single point with Bader charges (20 atoms, 288 k-points): 45 s on 16 vCPUs (AMD EPYC)."]}}